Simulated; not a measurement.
{"formula": "BaB2TeO6", "space_group": "R-3", "property": "refractive index and optical absorption", "method": {"name": "r²SCAN by independent particles, moved to HSE06's gap, without excitons, local fields, phonons or spin–orbit coupling", "program": "dft", "known_error": "In our tests on 54 crystals with direct gaps over 1.2 eV, it missed the refractive index measured below the gap by 3% on average, while Abbe numbers were about a quarter too high, and absorption near the edge was often only half the measured."}, "notes": ["If p, d or f levels of Te form a band edge, spin–orbit coupling mixes them, which can shrink the spread between polarisations.", "The onsets share the error of HSE06's gap. In our tests on 150 semiconductors to which it gave 1 to 4 eV, HSE06 missed the measured gap by 0.3 eV on average, and was up to about 1 eV too narrow in ionic ones.", "Coordinates of k are in the reciprocal axes of the conventional cell.", "The remaining notes are on the crystal's structure and ground state.", "The gap in r²SCAN is typically 20 to 30% too narrow, by our tests."], "caution": "Some of these results are doubtful; see the notes after them.", "values": {"refractive_index_at_long_wavelengths": 1.97, "electronic_permittivity": 3.89, "refractive_index_at_589_nm": 2.04, "refractive_index_at_589_nm_by_polarisation": {"across c": 2.09, "along c": 1.94}, "birefringence_at_long_wavelengths": 0.118, "birefringence_at_589_nm": 0.151, "abbe_number": 18, "onset_of_direct_absorption_at_1_per_μm_eV": 3.83, "onset_above_band_gap_eV": 0.0, "onset_of_direct_absorption_at_10_per_μm_eV": 4.0, "direct_absorption_at_589_nm_per_μm": 0, "efficiency_of_an_ideal_solar_cell_0.5_μm_thick_by_direct_absorption_percent": 0.2}, "structure": {"cell": {"a": 5.14, "c": 18.147}, "sites": [["Ba", "3a", 0, 0, 0], ["B", "6c", 0, 0, 0.2358], ["Te", "3b", 0, 0, 0.5], ["O", "18f", 0.0423, 0.43, 0.9056]], "relaxed_in": "r²SCAN", "starting_structure": "a calculated one from the Open Quantum Materials Database"}, "ground_state": {"method": "r²SCAN", "program": "dft", "energy_above_hull_meV_per_atom": 136, "magnetic_order": "none"}, "notes_on_the_results": {"notes": ["Every transition is moved up by 0.73 eV, which makes the least direct gap 3.83 eV, as in HSE06. That is also its band gap.", "The transition across r²SCAN's least direct gap, at the zone-boundary point k = (0.5, 0, 0.5), is allowed: its Kane energy 2|p|²/m is 1.53 eV, as a mean over polarisations (2.3 across c and 0.01 along c).", "Some polarisation reaches 1 per μm at 3.83 eV, and at 4.25 eV all of them do, a spread of 0.42 eV. By axis, it is first reached at 3.83 eV across c and 4.25 eV along c.", "Up to 11 eV, the mean ε₂, smoothed by 0.1 eV, has 7 peaks, of which the lowest in energy and the most prominent are 4.6 at 4.5 eV, 4.2 at 5.7 eV, 4.7 at 7.4 eV and 3.4 at 10.7 eV.", "Spin–orbit coupling, which is left out, narrows the least direct gap by 0.10 eV, and may move the onsets by as much."]}, "run_times": {"this_property": ["HSE06 single point with band energies (10 atoms, 49 k-points, bands at 3 k-points): 9 s on 16 vCPUs (AMD EPYC).", "r²SCAN single point with independent-particle optics (10 atoms, 196 k-points, 70 bands, k·p interpolation between the k-points): 25 s on 4 vCPUs (AMD EPYC).", "r²SCAN single point with independent-particle optics (10 atoms, 196 k-points, 1 k-point for the optics, 22 empty bands): 11 s on 4 vCPUs (AMD EPYC).", "Together these used 4.8 vCPU-minutes."]}}